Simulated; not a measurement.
{"formula": "Fe5Zn2Al", "space_group": "I4/mmm", "property": "magnetic ground state among collinear orders", "method": {"name": "r²SCAN", "program": "dft", "known_error": "On metals of V to Ni other than oxides and halides in our tests, it told rightly whether a magnet has a net moment or is an antiferromagnet in 82 of 96, made strong magnets' net moments 14% too large on average, and gave moments to 13 of 22 that have no magnetic order. Its competing phases and elements may have used any of our builds. Put on one zero, their energies agreed within 0.13 meV per atom in nine of ten, but about one magnetic run in fifty ended in another state."}, "notes": ["The moments are spins alone, and a site's is that within a sphere whose radius is about 0.4 of its atom's shortest bond.", "A label such as Fe1 counts that element's sites, in the structure's order.", "Moments that are too large can reverse the polarisation's sign, as they do in iron.", "r²SCAN puts the magnetic metals Cr, Fe and Co too low in energy beside many of their compounds, so one that has been made can seem unstable, most of all where that element is among its competing phases.", "In our tests r²SCAN made most magnetic metals' net moments too large, a few by over half. A weak moment can be several times too large, and even a large one may not be real."], "caution": "Some of these results are doubtful; see the notes after them.", "structure": {"cell": {"a": 3.575, "c": 15.489}, "sites": [["Fe", "2a", 0, 0, 0], ["Fe", "8g", 0, 0.5, 0.1242], ["Zn", "4e", 0, 0, 0.2476], ["Al", "2b", 0, 0, 0.5]], "relaxed_in": "r²SCAN", "starting_structure": "a calculated one from the Alexandria database"}, "values": {"magnetic_order": "ferromagnetic", "kind_of_order_is_decided_in_this_method": true, "net_moment_μB_per_formula_unit": 12.61, "magnetisation_T": 1.48, "site_moments_μB": {"Fe1": 2.68, "Fe2": 2.7, "Zn": -0.08, "Al": -0.15}, "spin_polarisation_at_fermi_level_percent": -50, "list_of_orders": [{"order": "parallel spins", "energy_meV_per_magnetic_atom": 0}, {"order": "spins opposed in none of the Fe2–Fe2 pairs at 2.53 Å, none of the Fe1–Fe2 pairs at 2.63 Å and all of the Fe2–Fe2 pairs at 3.90 Å", "energy_meV_per_magnetic_atom": 34}, {"order": "spins opposed in none of the Fe2–Fe2 pairs at 2.53 Å, half of the Fe1–Fe2 pairs at 2.63 Å and all of the Fe2–Fe2 pairs at 3.90 Å", "energy_meV_per_magnetic_atom": 114}, {"order": "spins opposed in all of the Fe2–Fe2 pairs at 2.53 Å, half of the Fe1–Fe2 pairs at 2.63 Å and none of the Fe2–Fe2 pairs at 3.90 Å", "energy_meV_per_magnetic_atom": 401}]}, "ground_state": {"method": "r²SCAN", "program": "dft", "energy_above_hull_meV_per_atom": 25}, "notes_on_the_results": {"notes": ["By their coarse meshes of k-points, the list's energies can be several meV off.", "The polarisation is averaged over about 0.1 eV, and is negative since it favours the minority spin.", "This is the lowest state found from 13 collinear starts. The list's distances and energies, per Fe, are from rougher runs with fewer k-points, on the structure relaxed from parallel spins. With the two compared states relaxed and with the full k-points, the best other state lies 31 meV per Fe higher. The list leaves out further states, from +181 up."]}}